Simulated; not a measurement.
{"film": "amorphous InGaZnO₄ of low density (5.53 g/cm³)", "defect": "one added H", "method": "Plane-wave PAW DFT in VASP 6.6.1, with the potentials In_d, Ga_d_GW, Zn, O and H, at 450 eV, in a periodic amorphous cell of about 72 metal atoms, made self-consistent at the one k-point (¼, ¼, ¼). Each run begins with a rough one in PBEsol, which in a charged cell gives a BRMIX warning, as it starts from neutral atoms. Every run is a single point at a structure that r²SCAN relaxed in our DFT code, in a cell that a learned potential had quenched. A defect's structure is a minimum from a search about one site. It needn't be the lowest there, nor its charge the stable one. The cell has one defect for about 100 O, and a uniform background cancels any charge. Its O are matched to the perfect film's by the least movement, which also names any vacant site, and a distance from the defect is from the nearest of that site and its H. r²SCAN and LAK are meta-GGAs, and HSE06 is a screened hybrid. A quadrupole coupling, as NMR sees it, is C_Q = eQV_zz/h, where V_zz is the largest principal value in size of the electric field gradient at the nucleus, with the atoms at rest and no spin. η is that tensor's asymmetry, from 0 to 1, and near 1 the sign of C_Q means little. Q is 2.85783 for ²H, −25.58 for ¹⁷O, 772 for ¹¹⁵In, 107 for ⁷¹Ga and 122 for ⁶⁷Zn, in mb (Pyykkö, Mol. Phys. 116, 1328, 2018), the last good to 8%. The cores are frozen, so their polarisation is left out. The atoms described are any H, any hydroxyl's O, the nearest metal to any H on metal and, where electrons are trapped, the nearby metal or pair of metals whose spheres gain most s electrons in r²SCAN. Beside an H, those must also match the metals that hold the electrons in our DFT code. If that leaves no O or no metal, the most changed one is added, which is that within 4 Å whose 1s level the defect moves most, up or down. In, Ga and Zn count as bonded to O within 2.65, 2.35 and 2.5 Å, and to H within 2.45, 2.2 and 2.25, and H to O within 1.3.", "film's_making": "The film is modelled by 8 cubic, periodic and stoichiometric cells of 168 atoms, with no surface and no hydrogen of their own. A learned potential cooled each from a melt, at 10 K/ps from 1,900 to 700 K, in a swollen box that it then released, which left it less dense, with wider voids. r²SCAN relaxed the cells to zero pressure, though a cube keeps a shear stress of about 1 GPa, and aged them: it put a vacancy (neutral, and +2) or a proton at each O, or a hydride beside each metal atom, relaxed, undid that and relaxed again, and kept any form that was over 0.04 eV lower with no O–O or metal–metal bond. A wider search can still find lower ones. A sputtered or ALD film isn't made so, and its structure may differ.", "known_errors": "Against PySCF's r²SCAN with all electrons in 11 small molecules, the gradients at In, Ga and Zn were on average 10 to 12% too small with the usual potentials, and 2 to 4% with semicore ones, which free the next s and p shells. With either they were about 4% too small at O, and 3% too large at H. In four cells of amorphous InGaZnO₄, semicore potentials raised In's by 10%, Ga's by 9% and Zn's by 4%. No value here is corrected for that. In five defects' cells with the usual potentials, a cutoff of 600 eV or four k-points moved an element's in r²SCAN by under 1% on average. No larger cell was tried, and no second code has repeated a film.", "lab_check": "Against seven measured couplings of Zn, Ga and O in crystalline oxides and hydroxides, r²SCAN's median miss was 20%, which misses our bar of 15%, LAK's 20% and HSE06's 18%. r²SCAN's were 20 to 26% too small at three Ga, 43% at the one Zn, and up to 17% too large at three O. With semicore potentials, which we tried afterwards, its median miss was 18%. We found none at In or H, or in a film.", "series": "Quadrupole couplings: added H atoms in amorphous InGaZnO₄ of low density (5.53 g/cm³)", "cell": {"name": "cell 8, site 142", "atoms_with_no_defect": "In24 Ga24 Zn24 O96", "side_Å": 13.19, "film's_density_g/cm³": 5.53}, "charge": "+1", "hydrogen_is": "a hydroxyl", "atoms_within_4_Å_of_the_defect_or_described_below,_by_their_numbers_in_this_cell,_xyz_in_Å": "H 168: 0.00 0.00 0.00; O 97: 0.54 -0.26 -0.76; Zn 58: -0.11 1.01 -2.24; Zn 51: -0.17 -2.00 -1.51; In 20: 2.32 -1.52 0.41; O 159: -1.17 2.32 -1.24; O 75: 1.78 -0.59 2.27; O 100: 0.97 -2.94 -0.19; O 124: -3.16 -0.19 -0.17; O 147: -1.89 1.56 2.18; O 142: -1.86 -2.59 -0.78; Zn 70: 2.46 1.35 1.86; In 14: -2.52 2.41 0.34; O 160: 0.84 1.79 2.91; Ga 34: -2.85 -1.97 0.69; O 166: -1.68 0.23 -3.15; Ga 36: 0.64 0.09 3.55; Ga 46: -3.10 -0.17 -2.05; O 123: 3.72 0.09 0.62; O 140: 1.43 1.85 -2.97", "nuclei": [{"nucleus": "²H of atom 168", "is": "a hydroxyl's H", "neighbours_(and_how_many_O_each_metal_has)": "nearest O at 0.968 and 2.88 Å; its O has Zn at 2.03 Å (4 O), Zn at 2.05 Å (4 O), In at 2.47 Å (6 O)", "C_Q_MHz": {"r²SCAN": 0.303, "LAK": 0.303, "HSE06": 0.304}, "η": {"r²SCAN": 0.02, "LAK": 0.02, "HSE06": 0.02}}, {"nucleus": "¹⁷O of atom 97", "is": "a hydroxyl's O", "neighbours_(and_how_many_O_each_metal_has)": "Zn at 2.03 Å (4 O), Zn at 2.05 Å (4 O), In at 2.47 Å (6 O); H at 0.968 Å", "from_the_defect_Å": 0.97, "in_the_perfect_film": "Zn at 1.89 Å (4 O), Zn at 1.91 Å (4 O), In at 2.13 Å (6 O)", "moved_from_there_Å": 0.24, "in_the_perfect_film_in_r²SCAN": {"C_Q_MHz": 4.77, "η": 0.92}, "C_Q_MHz": {"r²SCAN": -6.77, "LAK": -7.05, "HSE06": -6.75}, "η": {"r²SCAN": 0.33, "LAK": 0.29, "HSE06": 0.35}}, {"nucleus": "⁶⁷Zn of atom 58", "is": "the most changed metal within 4 Å", "neighbours": "O at 1.90, 1.96, 1.98 and 2.05 Å; nearest metal Zn at 3.07 Å", "from_the_defect_Å": 2.46, "in_the_perfect_film": "O at 1.89, 1.96, 1.97 and 2.10 Å; nearest metal Zn at 2.92 Å", "moved_from_there_Å": 0.26, "in_the_perfect_film_in_r²SCAN": {"C_Q_MHz": 19.6, "η": 0.55}, "C_Q_MHz": {"r²SCAN": -18.6, "LAK": -18.8, "HSE06": -19.5}, "η": {"r²SCAN": 0.18, "LAK": 0.19, "HSE06": 0.18}}], "other_atoms_within_4_Å": {"columns": "the atom (and its neighbours), its distance from the defect in Å, C_Q in MHz in the perfect film in r²SCAN, the same here in r²SCAN, LAK and HSE06, and η here in r²SCAN", "rows": ["Zn 51 (4 O) 2.51 21.2 16.4 16.7 16.7 0.96", "In 20 (6 O) 2.81 -130 -241 -238 -254 0.98", "O 159 (In2Zn) 2.88 5.03 4.96 4.55 5.26 0.41", "O 75 (InGaZn2) 2.94 -2.25 -2.53 -2.26 -2.78 0.42", "O 100 (InGaZn) 3.10 4.12 4.61 4.15 4.87 0.59", "O 124 (InGa2) 3.17 3.19 3.21 3.01 3.33 0.84", "O 147 (In3) 3.28 3.87 3.68 3.36 3.90 0.67", "O 142 (GaZn2, was Ga2Zn2) 3.28 -2.62 3.28 3.12 3.35 0.77", "Zn 70 (4 O) 3.37 45.2 45.5 46.4 45.7 0.46", "In 14 (5 O) 3.50 -253 -229 -228 -242 0.91", "O 160 (InGaZn) 3.52 5.72 5.77 5.36 5.99 0.40", "Ga 34 (5 O) 3.53 -13.4 -13.6 -13.8 -14.3 0.73", "O 166 (GaZn2) 3.58 5.11 5.38 5.01 5.55 0.77", "Ga 36 (4 O) 3.60 22.5 -22.3 -22.2 -23.5 0.87", "Ga 46 (4 O) 3.72 22.2 19.6 19.8 20.6 0.80", "O 123 (In2GaZn) 3.77 3.59 3.15 2.95 3.36 0.63", "O 140 (InZn2) 3.78 4.40 4.82 4.35 5.04 0.40"]}, "run_times": ["r²SCAN ground state, with core levels and field gradients, in VASP, 2 runs (168 to 169 atoms): 824 to 925 s each on 16 vCPUs (AMD EPYC, Intel Xeon).", "LAK ground state, with core levels and field gradients, in VASP (169 atoms): 977 s on 16 vCPUs (Intel Xeon).", "HSE06 ground state, with core levels and field gradients, in VASP (169 atoms): 3,025 s on 16 vCPUs (AMD EPYC)."]}